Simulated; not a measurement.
{"formula": "Y3C4", "space_group": "P4/mnc", "property": "surface energy and work function", "of": {"face": "(1 0 0)", "termination": "Y3C3, with 2 C at 0.42 Å, Y3C3 at 0.83 Å, Y3C4 at 1.63 Å, Y3C3 at 2.44 Å, 2 C at 2.85 Å, Y3C3 at 3.27 Å, Y3C3 at 4.06 Å, 2 C at 4.48 Å, Y3C3 at 4.89 Å, Y3C4 at 5.69 Å, Y3C3 at 6.50 Å, 2 C at 6.91 Å, Y3C3 at 7.33 Å and 2 Y at 8.03 Å beneath it as cut"}, "method": {"name": "r²SCAN on a slab", "program": "dft", "known_error": "In our r²SCAN tests, work functions were 0.2 eV too low on average and up to 0.7 (37 faces of 16 crystals), and five elements' mean surface energies within 21% of measurement; compounds' are untested."}, "notes": ["The surface stress is rough: in our test on one face of a metal, it went from 0.8 to 1.9 N/m with the mesh and the thickness.", "The cut breaks 26.2 Y–C (2.48 to 2.85 Å) and 23.1 Y–Y (3.41 to 3.67 Å) bonds per nm², for the two new faces together.", "The slab is bare and stoichiometric. A learned potential (PET-OMat) chose its cut and starting positions, from which r²SCAN relaxed it. A reconstruction may have been missed, and no other thickness was tried."], "values": {"surface_energy_J_per_m2": 1.41, "work_function_eV": 2.74, "tensile_surface_stress_averaged_over_directions_N_per_m": 1.0, "outer_atoms_move_out_from_slab_middle_A": {"C": {"least": -0.15, "greatest": -0.01}, "Y": -0.12}}, "structure": {"cell": {"a": 8.118, "c": 16.002}, "sites": [["Y", "2a", 0, 0, 0], ["Y", "4e", 0, 0, 0.3127], ["Y", "8h", 0.202, 0.4044, 0], ["Y", "16i", 0.0998, 0.7117, 0.1466], ["C", "4e", 0, 0, 0.1573], ["C", "4e", 0, 0, 0.4595], ["C", "8g", 0.3503, 0.8503, 0.25], ["C", "8h", 0.1058, 0.6954, 0], ["C", "16i", 0.0982, 0.3064, 0.3264]], "relaxed_in": "r²SCAN", "starting_structure": "a calculated one from the Materials Project", "slab": {"atoms": 140, "thickness_A": 16.2, "surface_cell": {"a": 8.12, "b": 16.0, "gamma": 90.0}}}, "ground_state": {"method": "r²SCAN", "program": "dft", "energy_above_hull_meV_per_atom": 0, "magnetic_order": "none"}, "notes_on_the_results": {"notes": ["Another cut of this face gives 1.35 J/m²."]}, "run_times": {"this_property": ["The learned potential PET-OMat, first guess at the structure, which DFT may not use (70 atoms): 14 s on 4 vCPUs (Intel Xeon).", "The learned potential PET-OMat, screening and relaxations of candidate slabs, 5 runs: from 11 s (at most 112 atoms) to 11 min (at most 200 atoms, 5 faces) on 16 vCPUs, summing to 22 min.", "r²SCAN relaxation in a fixed cell, 5 runs (cell with vacuum): from 44 s (70 atoms, 25 k-points, 6 steps) to 18 min (140 atoms, 15 k-points, 11 steps) on 16 vCPUs (AMD EPYC), summing to 42 min.", "r²SCAN single point, 8 runs: from 57 s (70 atoms, 245 k-points) to 6.9 min (140 atoms, 28 k-points, cell with vacuum) on 16 vCPUs (AMD EPYC), summing to 31 min.", "r²SCAN single point with band energies (140 atoms, 28 k-points, bands at 14 k-points, cell with vacuum): 8.8 min on 16 vCPUs (AMD EPYC).", "Together these used 28 vCPU-hours.", "These runs were for 5 cuts of its faces together."]}}